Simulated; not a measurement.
{"formula": "CaFe4P12", "space_group": "Im-3", "property": "optical response and colour of a metal", "method": {"name": "r²SCAN", "program": "dft", "known_error": "In our tests on 21 metals, its reflectance near 633 nm missed the measured one by 4 percentage points in the median, but by 19 to 28 in copper, TiN and AuAl₂, and in an earlier test by 38 in VN."}, "notes": ["The spectrum is that of independent particles, without local fields or spin–orbit coupling. The free electrons' damping isn't calculated, but taken as 0.1 eV. The transitions between bands are smeared by 0.1 eV, and their lifetimes, which would smooth peaks and dips, are left out.", "A reflectance is a flat surface's at normal incidence, and the colour is that of its mirror reflection in daylight. They and ε are means over polarisations. The film is free-standing and has that mean ε, and the sunlight is AM1.5G. The sphere is far smaller than the wavelength, and a value for a range is a mean over photon energy.", "These are the figures of the magnetic order that is given, and can change much with that order. The plasma energy and colour can be far off if the moments are false.", "The lowest plasmon is taken as the first energy at which ε₁ rises through zero with an ε₂ under 2, or under 5 if that zero is sharp. The strongest peak of energy loss can lie far higher. Over 8 eV ε₁ often grazes zero, so the plasmon can be many eV wide, and another zero could have counted. Its energy hasn't been tested against measurement.", "The remaining notes are on the crystal's structure and ground state.", "r²SCAN puts the magnetic metals Cr, Fe and Co too low in energy beside many of their compounds, so one that has been made can seem unstable, most of all where that element is among its competing phases."], "caution": "The crystal's structure or ground state is in some doubt; see the notes after the results.", "structure": {"cell": {"a": 7.782}, "sites": [["Ca", "2a", 0, 0, 0], ["Fe", "8c", 0.25, 0.25, 0.25], ["P", "24g", 0, 0.1489, 0.3529]], "relaxed_in": "r²SCAN", "starting_structure": "a calculated one from the Alexandria database"}, "values": {"unscreened_plasma_energy_of_free_electrons_eV": 1.43, "lowest_plasmon_eV": 21.3, "interband_onset_eV": null, "reflectance_percent": {"450 nm": 47, "550 nm": 45, "633 nm": 40, "650 nm": 40}, "permittivity_at_633_nm": {"ε1": 19, "ε2": 4.7}, "interband_ε2": {"0.5 eV": 28, "0.75 eV": 14, "1 eV": 5.7, "1.25 eV": 3.2, "1.5 eV": 5.6, "2 eV": 4.8, "3 eV": 17, "5 eV": 19}, "colour_CIELAB": {"L*": 72, "a*": -2, "b*": -3, "C*": 4}, "sunlight_absorbed_by_an_opaque_piece_percent": 59, "daylight_through_a_10_nm_film_percent": 31, "absorption_of_a_small_sphere_in_water_um2_per_um3": {"400 to 700 nm": 3.8, "700 to 1350 nm": 2.2}, "mean_interband_ε2_from_800_to_2500_nm": 9.7}, "ground_state": {"method": "r²SCAN", "program": "dft", "energy_above_hull_meV_per_atom": 30, "magnetic_order": "ferromagnetic"}, "notes_on_the_results": {"notes": ["The mean ε₁ first rises through zero at 0.25 eV, but with an ε₂ of 40 that is too damped to count as a plasmon. The lowest zero that is sharp, or has little loss, is the plasmon at 21.30 eV.", "Up to 8 eV, the mean ε₂ of the transitions between bands has a local peak of 24 at 4.0 eV. It is already over 1 at 0.3 eV, the lowest energy that is looked at, so no onset is given. A clear window, in which it stays under 1 just above the plasmon, is looked for only where the plasmon lies under 5 eV.", "Between 0.5 and 5 eV, a small sphere of it in water absorbs with its most prominent peak at 0.84 eV, where its cross-section for each volume is 5.2 μm² per μm³ and ε is 4.9 + 10i. By 5 eV that cross-section has risen further, to 28. The sphere's plasmon needs ε₁ near −3.5 and a small ε₂.", "The remaining notes are on the crystal's structure and ground state.", "DFT often gives a metal weak moments that the real one lacks, so this one's may not be real."]}, "run_times": {"this_property": ["r²SCAN single point with independent-particle optics (17 atoms, 8×8×8 k-mesh, 166 bands, k·p interpolation between the k-points, spin-polarised): 49 s on 16 vCPUs (AMD EPYC)."]}}